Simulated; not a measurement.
{"formula": "Ni2ZnSi", "space_group": "P4/mmm", "property": "orbital make-up of the electronic states", "method": {"name": "r²SCAN, with Löwdin's projections of the states", "program": "our DFT code", "known_error": "In our tests on 61 crystals, our DFT code and VASP agreed within 0.05 eV on a centre and 1 point on a share nine times in ten, but another choice of orbitals often changes a share by 10 to 60% of itself, and typically moves a centre by 0.1 eV, or by 0.3 for an early metal's d and 0.7 for a metal's p."}, "notes": ["Our DFT code projects the states on free atoms' orbitals, made orthogonal by Löwdin's method, and our own script averages over energy, so counts and shares are approximate.", "A shell's centre is the mean energy of the middle 80% of its filled states, over all its element's atoms, and its marks are the means around their 10% and 90% points. Its count includes its share of the bonds, so a formally empty shell has one too.", "In our tests against measurement (in arXiv:1505.05245 and arXiv:2007.11150), r²SCAN put the d states of Zn and Cd 1.6 to 3.2 eV too high.", "Energies are from the Fermi level, and states are counted down to −12 eV, or −17 for Zn 3d and Si 3p. A shell may have gaps between its marks, so its centre is a mean and needn't be a level. Weight in a distant band can pull a mark far out, and the centre too.", "Densities of states are of both spins, and are converged to about 5%, except beside narrow peaks and in dips. Those at the Fermi level are averaged over about 0.1 eV, so beside a steep edge they take in its tail.", "The rest of the states lies in shells that aren't named, such as most elements' outer s, or in no orbital, as between the atoms. Most metals' empty p shells aren't projected on, so their neighbours' counts and shares take in part of that weight."], "structure": {"cell": {"a": 2.725, "c": 6.066}, "sites": [["Ni", "2g", 0, 0, 0.2823], ["Zn", "1c", 0.5, 0.5, 0], ["Si", "1d", 0.5, 0.5, 0.5]], "relaxed_in": "r²SCAN", "starting_structure": "a calculated one from the Alexandria database"}, "values": {"filled_shells": {"Ni 3d": {"electrons_per_atom": 9.0, "centre_eV": -2.55, "lower_mark_eV": -4.6, "upper_mark_eV": -1.2}, "Zn 3d": {"electrons_per_atom": 10.0, "centre_eV": -7.63, "lower_mark_eV": -8.1, "upper_mark_eV": -7.0}, "Si 3p": {"electrons_per_atom": 3.1, "centre_eV": -5.69, "lower_mark_eV": -9.9, "upper_mark_eV": -1.7}}, "states_at_the_fermi_level_per_eV_per_atom": 0.36, "mean_states_per_eV_per_atom_in_ranges_from_the_fermi_level": {"−1.5 to 0 eV": 0.5, "−0.3 to 0 eV": 0.42, "0 to 0.3 eV": 0.31, "0 to 1.5 eV": 0.26}, "shares_at_the_fermi_level_percent": {"Ni 3d": 54, "Si 3p": 14, "Zn 3d": 1, "the rest": 31}, "states_at_the_fermi_level_per_eV_per_atom_of_its_element": {"Ni 3d": 0.38, "Zn 3d": 0.009, "Si 3p": 0.21}}, "ground_state": {"method": "r²SCAN", "program": "our DFT code", "energy_above_hull_meV_per_atom": 34, "magnetic_order": "none"}, "notes_on_the_results": {"notes": ["Within 1.5 eV of the Fermi level the density of states, per eV and atom and averaged over about 0.1 eV, is highest (0.63) at the lower end of that range. Within 1.5 eV of the Fermi level it is lowest (0.23) at the upper end of that range."]}, "run_times": {"this_property": ["Our DFT code, r²SCAN single point with density of states (4 atoms, 1,014 k-points, 6,336-point k-mesh for the density of states): 19 s on 4 vCPUs (AMD EPYC)."]}}